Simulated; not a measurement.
{"formula": "NaTa2Si2O8(PO4)", "space_group": "Cc", "property": "relaxed structure and formation energy", "method": {"name": "r²SCAN", "program": "dft", "known_error": "On oxides and halides in our tests, it missed measured formation enthalpies by 0.07 eV per atom and volumes by 1% on average. Its competing phases and elements may have used any of our builds. Put on one zero, their energies agreed within 0.13 meV per atom in nine of ten, but about one magnetic run in fifty ended in another state."}, "notes": ["A learned potential took the relaxation's first steps, and DFT finished it. No distortion of lower symmetry was looked for, except any that an order of spins or orbitals brings, so the crystal may be unstable against one.", "The values with spin–orbit coupling rest on a further run, with no atom moved. All the others leave it out.", "The hull is built from a list of measured and predicted phases of these elements, in the same method. Most of those were relaxed by a learned potential and then loosely by DFT, which in a few left the potential's cell as it was.", "In our tests the cohesive energies of 22 transition metals missed by 0.4 eV per atom on average, and a compound carries its elements' errors in proportion.", "A label such as Ta1 counts that element's sites, in the structure's order.", "Our list of phases has no other structure of this formula, so none was compared.", "The relaxed crystal is itself among the listed phases, one from the Materials Project.", "In a wide-gap oxide of Ti, V, Nb, Ta, Mo or W, the gap in r²SCAN is typically 0 to 15% below the measured edge of absorption, by our tests."], "structure": {"cell": {"a": 15.211, "b": 8.776, "c": 9.015, "beta": 124.67}, "sites": [["Na", "4a", 0.0041, 0.2476, 0.0001], ["Ta", "4a", 0.1394, 0.2489, 0.4282], ["Ta", "4a", 0.3548, 0.2561, 0.0717], ["Si", "4a", 0.1046, 0.1062, 0.7488], ["Si", "4a", 0.2475, 0.4613, 0.2495], ["P", "4a", 0.3913, 0.1063, 0.7506], ["O", "4a", 0.0066, 0.19, 0.7386], ["O", "4a", 0.0966, 0.0764, 0.2617], ["O", "4a", 0.1022, 0.1427, 0.5706], ["O", "4a", 0.1659, 0.3559, 0.2638], ["O", "4a", 0.1808, 0.4302, 0.5743], ["O", "4a", 0.2147, 0.1699, 0.925], ["O", "4a", 0.289, 0.169, 0.5807], ["O", "4a", 0.3196, 0.433, 0.928], ["O", "4a", 0.3301, 0.3532, 0.2374], ["O", "4a", 0.3951, 0.1426, 0.9196], ["O", "4a", 0.3989, 0.0662, 0.2378], ["O", "4a", 0.4858, 0.181, 0.7594]], "relaxed_in": "r²SCAN", "before_relaxation": {"source": "a calculated one from the Materials Project", "space_group": "Cc", "cell": {"a": 15.261, "b": 8.836, "c": 9.21, "beta": 123.84}, "sites": [["Na", "4a", 0, 0.2489, 0], ["Ta", "4a", 0.1428, 0.2486, 0.4359], ["Ta", "4a", 0.3518, 0.2567, 0.0641], ["Si", "4a", 0.1049, 0.1063, 0.7498], ["Si", "4a", 0.2472, 0.4619, 0.2484], ["P", "4a", 0.3917, 0.1058, 0.7509], ["O", "4a", 0.0015, 0.1861, 0.7261], ["O", "4a", 0.1018, 0.0762, 0.2735], ["O", "4a", 0.109, 0.1364, 0.5784], ["O", "4a", 0.1706, 0.3546, 0.2748], ["O", "4a", 0.1769, 0.43, 0.5779], ["O", "4a", 0.2093, 0.1803, 0.9212], ["O", "4a", 0.2949, 0.1791, 0.5857], ["O", "4a", 0.3219, 0.431, 0.9203], ["O", "4a", 0.327, 0.3539, 0.2278], ["O", "4a", 0.39, 0.1336, 0.914], ["O", "4a", 0.3953, 0.0655, 0.2254], ["O", "4a", 0.4908, 0.1792, 0.7717]]}}, "values": {"formation_energy_eV_per_atom": -2.912, "energy_above_hull_meV_per_atom": 2, "cohesive_energy_eV_per_atom": 6.46, "band_gap_eV": 4.46, "gap_is_direct": false, "least_direct_gap_eV": 4.48, "density_g_per_cm3": 4.46, "volume_Å3_per_atom": 13.75, "magnetic_order": "none", "formation_energy_with_spin_orbit_eV_per_atom": -2.91, "band_gap_with_spin_orbit_eV": 4.39, "least_direct_gap_with_spin_orbit_eV": 4.42, "dimensions_of_bonding": 3, "is_polar": true, "nearest_neighbours_Å": {"P–O": 1.52, "Si–O": 1.61, "Ta–O": 1.89, "Na–O": 2.43}, "neighbours": {"Na": "6 O at 2.43 to 2.58 Å", "Ta1 and Ta2": "6 O at 1.89 to 2.08 Å [TaO₆ octahedron, angles 83 to 95°]", "Si1 and Si2": "4 O at 1.61 to 1.63 Å [SiO₄ tetrahedron]", "P": "4 O (1 at 1.52, 1 at 1.53 and 2 at 1.54 Å)", "O1, O2, O4 and O9": "1 Si at 1.61 to 1.63 Å, 1 Ta at 1.93 to 1.98 Å (Si–O–Ta 143 to 146°) and 1 Na at 2.43 to 2.50 Å", "O3, O5, O6 and O8": "1 Si at 1.61 to 1.63 Å and 1 Ta at 1.89 to 1.93 Å (Si–O–Ta 156 to 160°)", "O7 and O10": "1 P at 1.52 to 1.54 Å and 1 Ta at 2.00 to 2.05 Å (P–O–Ta 156 to 157°)", "O11 and O12": "1 P at 1.53 to 1.54 Å, 1 Ta at 2.03 to 2.08 Å (P–O–Ta 144 to 147°) and 1 Na at 2.55 to 2.58 Å"}, "shortest_distances_of_other_pairs_Å": {"Na–Ta": 3.18, "Ta–Si": 3.38, "Na–Si": 3.58}, "lowest_mixture_of_other_formulas": [{"formula": "NaTaSiO5", "space_group": "C2/c", "share_of_atoms": 0.444, "formation_energy_eV_per_atom": -2.962, "structure_is_from": "OQMD"}, {"formula": "TaO(PO4)", "space_group": "Pnma", "share_of_atoms": 0.389, "formation_energy_eV_per_atom": -2.812, "structure_is_from": "the Materials Project"}, {"formula": "SiO2", "space_group": "P3_221", "share_of_atoms": 0.167, "formation_energy_eV_per_atom": -3.021, "structure_is_from": "the Materials Project"}], "energy_above_that_mixture_meV_per_atom": 2}, "notes_on_the_results": {"notes": ["Through its 6 O, Na shares faces with 2 Ta, and corners with 4 Si and 2 P. Through its 6 O, each Ta shares a face with 1 Na, and corners with 4 Si and 2 P. Through its 4 O, each Si shares corners with 2 Na and 4 Ta. Through its 4 O, P shares corners with 2 Na and 4 Ta.", "The formation energy is relative to bcc Na, bcc Ta, diamond Si, black P (measured enthalpies usually start from red P or else from white P, which lies higher) and O₂ molecules.", "No moments survive from a start with parallel spins.", "The band gap is indirect, from Γ to a point near k = (0.19, 0, −0.27). At their nearest, the two edges' k-points lie 0.19 Å⁻¹ apart. The least direct gap lies at Γ. Here k is in the reciprocal axes of the conventional cell."]}, "run_times": {"relaxation_and_ground_state": ["The learned potential PET-MAD, first guess at the structure, which DFT may not use (36 atoms): 13 s on 4 vCPUs (Intel Xeon).", "r²SCAN single point, 2 runs (36 atoms): 11 s (72 k-points) and 17 s (3×3×3 k-mesh, spin-polarised) on 16 vCPUs.", "r²SCAN single point (36 atoms, 16 k-points): 27 s on 4 vCPUs (Intel Xeon).", "r²SCAN relaxation (36 atoms, 3×3×3 k-mesh, 5 steps): 21 s on 16 vCPUs (Intel Xeon).", "r²SCAN single point with band energies, 3 runs (36 atoms, 3×3×3 k-mesh): from 19 s (bands at 66 k-points) to 37 s (bands at 39 k-points) on 16 vCPUs, summing to 88 s.", "r²SCAN+SOC single point with band energies (36 atoms, 16 k-points, bands at 12 k-points): 18 s on 16 vCPUs (AMD EPYC).", "Together these used 44 vCPU-minutes."]}}